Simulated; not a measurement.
{"formula": "C10H10N8O6S", "space_group": "C2/c", "property": "band gap", "method": {"name": "HSE06, without phonons or spin–orbit coupling, but for the values that name the coupling", "program": "dft", "known_error": "In our tests on crystals of molecules or rare-gas atoms, HSE06's gap was 2 to 4.6 eV narrower than our G₀W₀'s and 3.8 narrower than one measured band gap, though 0.3 above one edge of absorption."}, "values": {"band_gap_eV": 4.27, "gap_type": "direct", "valence_top_at": "Γ", "conduction_bottom_at": "Γ", "least_direct_gap_eV": 4.27, "band_gap_with_spin_orbit_eV": 4.27}, "structure": {"cell": {"a": 11.933, "b": 9.962, "c": 11.058, "beta": 102.8}, "sites": [["C", "8f", 0.132, 0.1063, 0.352], ["C", "8f", 0.1347, 0.3213, 0.3051], ["C", "8f", 0.1386, 0.4199, 0.1179], ["C", "8f", 0.1451, 0.192, 0.2565], ["C", "8f", 0.1568, 0.1753, 0.1309], ["H", "8f", 0.1007, 0.1573, 0.5288], ["H", "8f", 0.1221, 0.4683, 0.7699], ["H", "8f", 0.1271, -0.0013, 0.3581], ["H", "8f", 0.1322, 0.5082, 0.0586], ["H", "8f", 0.1402, 0.299, 0.9724], ["O", "8f", 0.0461, 0.1565, 0.6633], ["O", "8f", 0.0928, 0.3294, 0.8214], ["O", "8f", 0.1703, 0.0734, 0.0753], ["N", "8f", 0.1171, 0.1854, 0.4446], ["N", "8f", 0.1179, 0.3186, 0.4195], ["N", "8f", 0.1348, 0.435, 0.235], ["N", "8f", 0.1496, 0.3008, 0.0684], ["S", "4e", 0, 0.7607, 0.25]], "relaxed_in": "r²SCAN+rVV10", "starting_structure": "a measured one from the Crystallography Open Database"}, "ground_state": {"method": "r²SCAN+rVV10", "program": "dft", "energy_above_hull_meV_per_atom": 171, "band_gap_eV": 3.41, "magnetic_order": "none"}, "notes_on_the_results": {"notes": ["Spin–orbit coupling doesn't change the gap in r²SCAN on this structure, and so is taken not to change HSE06's."]}, "run_times": {"this_property": ["HSE06 single point with band energies (70 atoms, 12 k-points, bands at 4 k-points): 65 s on 16 vCPUs (Intel Xeon).", "r²SCAN single point, 2 runs (70 atoms): 18 s (16 k-points) and 22 s (72 k-points) on 16 vCPUs (Intel Xeon).", "r²SCAN single point with band energies, 2 runs (70 atoms, 16 k-points): 28 s (bands at 55 k-points) and 38 s (bands at 39 k-points) on 16 vCPUs (Intel Xeon).", "r²SCAN+SOC single point with band energies (70 atoms, 16 k-points, with a search for the band edges over many further k-points): 67 s on 16 vCPUs (Intel Xeon).", "Together these used 63 vCPU-minutes.", "Of these, the runs added for a study of the band edges with spin–orbit coupling (methods run: r²SCAN, r²SCAN+SOC) used 46 vCPU-minutes.", "A calculation may also rest on runs that weren't added for it."]}}